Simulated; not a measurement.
{"formula": "CaNi(AsO4)(OH)", "space_group": "P2_12_12_1", "property": "effective masses", "method": {"name": "r²SCAN+U without spin–orbit coupling or phonons, as the bare bands' conductivity masses, averaged over each edge's carriers at 300 K", "program": "The DFT code and BoltzTraP2 26.3.1", "known_error": "We have no test on magnets, whose masses depend strongly on the functional and the U."}, "notes": ["A carrier's mass is the harmonic mean over directions.", "The distance to the next band is the least at one k-point, among the states within 0.1 eV of the edge.", "The moments are held in their order, which a real crystal may have lost at 300 K. Another order, even of nearly the same energy, can halve or double a heavy mass.", "Values are capped at 50 mₑ. A heavier mass is only rough, and the interpolation's noise can make it far too light.", "These masses can depend strongly on the U, and with the same U two codes differed by a quarter in one of our tests. Real carriers in such a crystal may hop as small polarons, which are left out.", "Coordinates of k are in the reciprocal axes of the conventional cell.", "The remaining notes are on the crystal's structure and ground state.", "In our tests on oxides of divalent Mn or Ni, the gap in r²SCAN with a U was mostly too narrow, by up to 1.8 eV.", "r²SCAN+U can choose the wrong magnetic order, or give one to a crystal that really has none."], "values": {"electron_mass_mₑ": 0.5, "electron_masses_by_direction_mₑ": {"along c": 0.48, "along a": 0.48, "along b": 0.54}, "electron_density_of_states_mass_mₑ": 0.49, "effective_density_of_conduction_states_at_300_K_per_cm3": 8.6e+18, "conduction_bottom_at": "Γ", "distance_to_the_next_conduction_band_of_its_spin_eV": 0.46, "hole_mass_mₑ": 2.9, "hole_masses_by_direction_mₑ": {"along a": 0.96, "along c": "over 50", "along b": "over 50"}, "hole_density_of_states_mass_mₑ": 7.7, "effective_density_of_valence_states_at_300_K_per_cm3": 5.3e+20, "valence_top_at": "zone-boundary point k = (0, 0, 0.5)", "distance_to_the_next_valence_band_of_its_spin_eV": 0.36}, "structure": {"cell": {"a": 5.914, "b": 7.431, "c": 8.917}, "sites": [["Ca", "4a", 0.0252, 0.1307, 0.1705], ["Ni", "4a", 0.2444, 0.2576, 0.504], ["H", "4a", 0.0134, 0.9894, 0.4794], ["As", "4a", 0.0168, 0.6174, 0.6823], ["O", "4a", 0.0029, 0.1025, 0.4246], ["O", "4a", 0.0102, 0.938, 0.937], ["O", "4a", 0.0891, 0.7861, 0.5645], ["O", "4a", 0.2322, 0.1461, 0.726], ["O", "4a", 0.2435, 0.6022, 0.7984]], "relaxed_in": "r²SCAN+U (U = 2.4 eV on Ni)", "starting_structure": "a calculated one from the Materials Project"}, "ground_state": {"method": "r²SCAN+U", "program": "dft", "energy_above_hull_meV_per_atom": 0, "magnetic_order": "antiferromagnetic"}, "notes_on_the_results": {"notes": ["The valence band comes within 0.02 eV of its top at Γ too.", "Holes, whose edge lies at the zone-boundary point k = (0, 0, 0.5): 0.96 mₑ along a, 400 along c and 490 along b, with a harmonic mean of 2.85. Their band comes within 0.02 eV of that edge at Γ, where the gap counts as direct. Their density-of-states mass, with all bands and valleys, is 7.67 mₑ. At the edge's own wavevector, the next band of its spin lies 0.44 eV lower. Among the states within 0.1 eV of the edge, that vertical distance falls to about 0.36 eV."]}, "run_times": {"this_property": ["r²SCAN+U single point with band energies, 5 runs (36 atoms, 120 k-points, spin-polarised): from 88 s (bands at 46 k-points) to 5.8 min (bands at 320 k-points) on 16 vCPUs (AMD EPYC), summing to 20 min.", "BoltzTraP2, band interpolation and Boltzmann transport (36 atoms, 6 bands, 449 irreducible k-points): 4 s on 4 vCPUs (AMD EPYC).", "Together these used 5.3 vCPU-hours."]}}